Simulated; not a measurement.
{"material": "amorphous Sc₀.₇Mg₀.₃O₀.₈₂N₀.₃₅ on monolayer WS₂", "family": "amorphous insulators on monolayer channels", "design": {"channel": "WS2", "host": "Sc", "guest": "Mg", "share": 0.3, "nitrogen": 0.3}, "what": "one periodic stack of amorphous Sc₀.₇Mg₀.₃O₀.₈₂N₀.₃₅ and monolayer WS₂, with two interfaces", "formula": "Mg18Sc42W12H8N22O52S24", "method": "A stack is periodic, with one perfect trigonal prismatic sheet of 12 formula units between the two faces of a film of the insulator. The film was melted and quenched alone by the learned potential PET-MAD, with every mass set to 25 u, and four hydrogens on each face, which extra anions balance (two H₂O in an oxide). Restraints kept it within 21 Å, the anions apart, and each hydrogen on an anion near its face. That potential, with D3's dispersion, laid the sheet on the film and set the stack's height. Then r²SCAN+rVV10 relaxed its atoms for up to about eight steps at Γ, and r²SCAN at one other k-point lined up the sheet and the film's middle by the potentials at their atoms. The insulator's edges are medians over 6 cells of the glass alone, which PET-MAD quenched and r²SCAN relaxed. They are from PBE0 with 1/ε∞ of exact exchange, in one snapshot of PET-MAD's zero-point and 300 K vibrations. The sheet is cut from the 2H crystal, as r²SCAN+rVV10 relaxes that. Its edges are the free sheet's in HSE06, each moved as spin–orbit coupling moves r²SCAN's. The code is our DFT code, but for the crystal, the spin–orbit shifts and the glass's ε∞, which are VASP's.", "check_against_measurements": {"summary": "This method failed its check, against 20 barriers for holes by photoemission on MoS₂ and WS₂ of one or more layers. A change of insulator was 1.31 eV off (root mean square), where 0.5 was allowed and predicting no change gives 1.28. The values were 1.0 eV off, and the worst, one each of TiO₂ and ZnO, 2.5 eV. Three changes of channel on silica were 0.95 eV off, against 0.57. Six conduction edges by internal photoemission were from 0.4 eV too low to 1.4 eV too high. These figures are from before hydrogen was tethered to the anions in the melt. The channel's gap, which the barrier for electrons subtracts, is unchecked, as are the density, the permittivity and the bonds.", "properties": {}}, "caveats": ["The barriers rest on the dipoles of the film's faces, which the potential and the assumed amount of hydrogen set, and the standard errors leave that out. The potential feels no long-range field, and nothing keeps a film unpolarised. So a stack's barriers are for the film's middle, between faces whose own can differ by 2 eV. An insulator that is grown on a sheet may meet it quite differently, and its screening of the sheet's gap isn't included.", "A stack has a gap if r²SCAN gives it over 0.3 eV at its one k-point. The others are averaged in, and the mean is unsound if they are the majority.", "By our own rule, a cell is partly crystallised if its cations' strongest Bragg peak is over half a perfect crystal's. Glassy ones have 0.15 to 0.4 of it, and some lie between.", "The hybrid's gaps of these glasses can miss those of real films by about 2 eV either way. Silica's is 9.9 eV against a measured 8.9 (Afanas'ev and Stesmans, 2000).", "The quick quench leaves defects in some films, such as molecules of water, or silicon with under four anions."], "this_stack": {"electron_barrier_ev": 2.356, "hole_barrier_ev": -0.257, "r2scan_gap_at_one_k_point_ev": 1.101}, "mean_of_all_stacks": {"electron_barrier_ev": 2.375, "hole_barrier_ev": -0.275, "percent_with_a_gap": 100.0}, "partly_crystallised": false, "strongest_bragg_peak_of_the_cations": 0.409, "closest_pair_across_without_hydrogen": {"atoms": "S–Mg", "angstrom": 2.59}, "hydrogens_on_no_anion": 0, "oxygens_with_two_or_more_hydrogens": 0, "quench_ps": 14.7, "structure_from_learned_potential": {"lattice_angstrom": [[10.97, 0.0, 0.0], [-5.485, 9.5, 0.0], [0.0, 0.0, 23.274]], "sites_fractional": [["W", 0.1691, 0.7349, 0.0682], ["S", 0.8341, 0.405, 0.0044], ["S", 0.8353, 0.4033, 0.1373], ["W", 0.3334, 0.0668, 0.0685], ["S", 0.9997, 0.7345, 0.0018], ["S", 0.0043, 0.7373, 0.1349], ["W", 0.168, 0.2346, 0.0688], ["S", 0.8341, 0.9022, 0.0022], ["S", 0.8353, 0.903, 0.1368], ["W", 0.3337, 0.568, 0.0691], ["S", 0.0005, 0.2345, 0.0026], ["S", 0.0017, 0.236, 0.1359], ["W", 0.501, 0.902, 0.0695], ["S", 0.167, 0.5673, 0.0013], ["S", 0.1679, 0.5683, 0.136], ["W", 0.5, 0.4026, 0.0692], ["S", 0.1675, 0.0683, 0.0015], ["S", 0.1692, 0.0682, 0.1353], ["W", 0.6671, 0.7365, 0.0701], ["S", 0.3342, 0.402, 0.0012], ["S", 0.3331, 0.4005, 0.1363], ["W", 0.8339, 0.0685, 0.0697], ["S", 0.5009, 0.735, 0.0025], ["S", 0.4996, 0.7352, 0.1371], ["W", 0.6681, 0.2358, 0.0702], ["S", 0.3353, 0.9012, 0.0011], ["S", 0.3343, 0.9024, 0.1357], ["W", 0.834, 0.5702, 0.0702], ["S", 0.5014, 0.2349, 0.0034], ["S", 0.4991, 0.2345, 0.1363], ["W", 0.0016, 0.9026, 0.0688], ["S", 0.6682, 0.572, 0.0037], ["S", 0.6655, 0.5684, 0.1371], ["W", 0.0017, 0.4028, 0.0694], ["S", 0.6685, 0.0704, 0.0033], ["S", 0.6674, 0.0689, 0.1371], ["O", 0.6395, 0.5119, 0.4622], ["Mg", 0.1848, 0.6444, 0.8216], ["Sc", 0.6054, 0.315, 0.4825], ["Sc", 0.462, 0.5111, 0.4786], ["Sc", 0.6712, 0.7294, 0.2797], ["Mg", 0.7255, 0.7899, 0.6106], ["Mg", 0.0185, 0.9251, 0.2895], ["Sc", 0.5847, 0.8078, 0.8052], ["Mg", 0.2451, 0.601, 0.2932], ["Sc", 0.3279, 0.4384, 0.8514], ["O", 0.7839, 0.9523, 0.6604], ["O", 0.1242, 0.6916, 0.632], ["Sc", 0.2762, 0.6579, 0.4521], ["O", 0.6288, 0.5992, 0.3441], ["O", 0.8573, 0.2876, 0.9004], ["Sc", 0.6477, 0.1106, 0.3953], ["N", 0.2304, 0.9061, 0.7706], ["N", 0.8595, 0.8579, 0.4534], ["Sc", 0.933, 0.6932, 0.6315], ["O", 0.8095, 0.3634, 0.4882], ["N", 0.7143, 0.5011, 0.7853], ["O", 0.6645, 0.4408, 0.8985], ["O", 0.3669, 0.0318, 0.5682], ["O", 0.9667, 0.2325, 0.6989], ["Mg", 0.483, 0.1347, 0.6375], ["O", 0.5283, 0.7105, 0.669], ["N", 0.508, 0.5885, 0.8152], ["O", 0.868, 0.7237, 0.2509], ["O", 0.09, 0.059, 0.7334], ["Sc", 0.7238, 0.2307, 0.7171], ["Sc", 0.8208, 0.4363, 0.8598], ["N", 0.869, 0.2188, 0.3971], ["O", 0.5056, 0.4763, 0.7082], ["Sc", 0.1636, 0.3795, 0.5572], ["Mg", 0.9789, 0.6329, 0.2911], ["Mg", 0.62, 0.4183, 0.341], ["Sc", 0.2897, 0.8128, 0.5771], ["O", 0.0262, 0.4703, 0.328], ["N", 0.0526, 0.9588, 0.8649], ["O", 0.9372, 0.712, 0.718], ["Sc", 0.4226, 0.6348, 0.5902], ["N", 0.3375, 0.2149, 0.6501], ["Sc", 0.8838, 0.1483, 0.6163], ["O", 0.6129, 0.2771, 0.3924], ["Mg", 0.4141, 0.144, 0.3444], ["Sc", 0.5677, 0.9114, 0.6751], ["O", 0.2412, 0.0381, 0.2893], ["O", 0.3952, 0.2404, 0.4849], ["O", 0.0405, 0.0851, 0.2414], ["Sc", 0.1584, 0.1432, 0.8153], ["Sc", 0.2846, 0.173, 0.5649], ["O", 0.3874, 0.4249, 0.5626], ["O", 0.3839, 0.9238, 0.6677], ["Mg", 0.2234, 0.191, 0.436], ["O", 0.157, 0.4667, 0.8542], ["Sc", 0.253, 0.8732, 0.3251], ["N", 0.9307, 0.6405, 0.4501], ["O", 0.2464, 0.4678, 0.6515], ["Sc", 0.8862, 0.4412, 0.4027], ["N", 0.3586, 0.2658, 0.8462], ["Sc", 0.6851, 0.606, 0.8506], ["O", 0.8411, 0.3296, 0.7895], ["Sc", 0.9021, 0.2408, 0.4884], ["Sc", 0.8258, 0.6962, 0.3826], ["Mg", 0.2718, 0.0574, 0.7106], ["N", 0.3846, 0.7547, 0.7678], ["Sc", 0.4982, 0.3456, 0.7706], ["O", 0.8474, 0.4226, 0.6733], ["Mg", 0.4995, 0.2461, 0.8938], ["O", 0.8192, 0.5226, 0.3408], ["O", 0.1532, 0.0211, 0.5008], ["Sc", 0.522, 0.4198, 0.6269], ["O", 0.0741, 0.4764, 0.4454], ["O", 0.2819, 0.7166, 0.3689], ["Mg", 0.8703, 0.9527, 0.8673], ["O", 0.6637, 0.9352, 0.4008], ["Mg", 0.9002, 0.5251, 0.7468], ["N", 0.6755, 0.9246, 0.8788], ["Sc", 0.375, 0.5589, 0.7293], ["N", 0.7926, 0.8203, 0.789], ["Sc", 0.8042, 0.6667, 0.5105], ["Sc", 0.0234, 0.5633, 0.5151], ["Sc", 0.7404, 0.1249, 0.8429], ["O", 0.8748, 0.5669, 0.564], ["O", 0.4258, 0.3201, 0.3192], ["O", 0.475, 0.6894, 0.2959], ["O", 0.9132, 0.8309, 0.5767], ["O", 0.0335, 0.7995, 0.3509], ["O", 0.086, 0.2322, 0.4878], ["N", 0.7952, 0.0403, 0.5321], ["O", 0.3134, 0.4202, 0.4184], ["O", 0.5659, 0.0924, 0.4782], ["O", 0.8257, 0.8735, 0.3252], ["O", 0.0861, 0.1648, 0.5977], ["N", 0.2357, 0.3545, 0.7665], ["O", 0.718, 0.6158, 0.6412], ["O", 0.9509, 0.139, 0.8184], ["Mg", 0.6109, 0.0424, 0.553], ["O", 0.0973, 0.5474, 0.7417], ["Sc", 0.085, 0.8502, 0.4401], ["O", 0.4955, 0.8503, 0.5812], ["Mg", 0.4883, 0.8168, 0.3588], ["Sc", 0.4548, 0.0073, 0.7835], ["Sc", 0.2315, 0.7644, 0.714], ["Sc", 0.7117, 0.6451, 0.7279], ["Sc", 0.8707, 0.016, 0.74], ["N", 0.2532, 0.5956, 0.5428], ["O", 0.5597, 0.1278, 0.8538], ["N", 0.1762, 0.7259, 0.2598], ["Mg", 0.0543, 0.4712, 0.6566], ["N", 0.9696, 0.3512, 0.5752], ["Sc", 0.1794, 0.2549, 0.6827], ["Mg", 0.4157, 0.4963, 0.3412], ["Sc", 0.0203, 0.8255, 0.7941], ["Mg", 0.7913, 0.371, 0.5924], ["N", 0.518, 0.1834, 0.7301], ["N", 0.219, 0.7986, 0.491], ["Sc", 0.1064, 0.3457, 0.3812], ["Sc", 0.0475, 0.35, 0.7841], ["O", 0.5928, 0.3129, 0.5795], ["O", 0.6144, 0.6881, 0.5406], ["O", 0.2265, 0.4113, 0.3052], ["Sc", 0.3551, 0.0187, 0.4802], ["Sc", 0.667, 0.8513, 0.4784], ["N", 0.093, 0.1504, 0.3655], ["Sc", 0.9729, 0.0074, 0.5253], ["O", 0.4771, 0.6956, 0.4456], ["N", 0.6654, 0.0193, 0.7576], ["N", 0.9929, 0.6424, 0.8442], ["O", 0.274, 0.0149, 0.4031], ["Sc", 0.2143, 0.215, 0.2923], ["O", 0.4806, 0.9997, 0.3398], ["O", 0.6742, 0.1297, 0.6322], ["Sc", 0.8842, 0.0259, 0.3856], ["H", 0.9735, 0.3947, 0.3013], ["H", 0.1925, 0.7629, 0.2191], ["H", 0.9665, 0.1045, 0.2333], ["H", 0.8798, 0.7153, 0.2102], ["H", 0.6255, 0.9087, 0.9171], ["H", 0.1119, 0.958, 0.8983], ["H", 0.9567, 0.3234, 0.9065], ["H", 0.0188, 0.6904, 0.8837]]}, "structure_after_r2scan": {"lattice_angstrom": [[10.97, 0.0, 0.0], [-5.485, 9.5, 0.0], [0.0, 0.0, 23.274]], "sites_fractional": [["W", 0.1881, 0.7719, 0.0694], ["S", 0.8543, 0.4421, 0.0029], ["S", 0.8547, 0.4408, 0.1377], ["W", 0.3523, 0.1041, 0.0698], ["S", 0.0206, 0.7727, 0.0021], ["S", 0.0232, 0.7749, 0.136], ["W", 0.1876, 0.2721, 0.0695], ["S", 0.8545, 0.9402, 0.0018], ["S", 0.8531, 0.9389, 0.1368], ["W", 0.3528, 0.605, 0.0692], ["S", 0.0211, 0.2724, 0.0024], ["S", 0.021, 0.273, 0.137], ["W", 0.5205, 0.9398, 0.07], ["S", 0.1866, 0.6056, 0.0013], ["S", 0.1876, 0.6048, 0.1366], ["W", 0.5195, 0.4397, 0.0686], ["S", 0.1874, 0.1059, 0.0017], ["S", 0.1882, 0.1061, 0.137], ["W", 0.6866, 0.7737, 0.0693], ["S", 0.3527, 0.4389, 0.0008], ["S", 0.3538, 0.4389, 0.1368], ["W", 0.8537, 0.1062, 0.0696], ["S", 0.5189, 0.7723, 0.0024], ["S", 0.5196, 0.7722, 0.1372], ["W", 0.6885, 0.2735, 0.0699], ["S", 0.3541, 0.9387, 0.0018], ["S", 0.3537, 0.9388, 0.1374], ["W", 0.8532, 0.607, 0.0699], ["S", 0.519, 0.2699, 0.0035], ["S", 0.5199, 0.2731, 0.1367], ["W", 0.0211, 0.9408, 0.0695], ["S", 0.6875, 0.6086, 0.0019], ["S", 0.6832, 0.6052, 0.1364], ["W", 0.0207, 0.4399, 0.0694], ["S", 0.687, 0.1064, 0.0027], ["S", 0.6877, 0.1065, 0.1375], ["O", 0.6353, 0.5006, 0.4595], ["Mg", 0.1793, 0.6333, 0.8213], ["Sc", 0.6, 0.3026, 0.4821], ["Sc", 0.4582, 0.5001, 0.4783], ["Sc", 0.6671, 0.7205, 0.2814], ["Mg", 0.7189, 0.7798, 0.6105], ["Mg", 0.0158, 0.9173, 0.2902], ["Sc", 0.5799, 0.8014, 0.8058], ["Mg", 0.2382, 0.5911, 0.2927], ["Sc", 0.3208, 0.4281, 0.849], ["O", 0.7764, 0.9412, 0.6609], ["O", 0.1191, 0.6804, 0.6315], ["Sc", 0.2713, 0.6442, 0.4513], ["O", 0.6224, 0.5924, 0.3453], ["O", 0.8588, 0.2882, 0.9022], ["Sc", 0.6431, 0.099, 0.3943], ["N", 0.225, 0.8973, 0.772], ["N", 0.8566, 0.8489, 0.4537], ["Sc", 0.9281, 0.6836, 0.6314], ["O", 0.8043, 0.3541, 0.4883], ["N", 0.7057, 0.4871, 0.7869], ["O", 0.666, 0.4416, 0.9025], ["O", 0.3674, 0.0237, 0.567], ["O", 0.9611, 0.2214, 0.6992], ["Mg", 0.48, 0.1266, 0.6375], ["O", 0.524, 0.6989, 0.6691], ["N", 0.5012, 0.5814, 0.8151], ["O", 0.8597, 0.7123, 0.2507], ["O", 0.0849, 0.0477, 0.7332], ["Sc", 0.7187, 0.219, 0.7171], ["Sc", 0.8139, 0.4301, 0.8586], ["N", 0.8647, 0.209, 0.3967], ["O", 0.5014, 0.467, 0.708], ["Sc", 0.157, 0.3653, 0.5561], ["Mg", 0.9718, 0.6225, 0.2927], ["Mg", 0.612, 0.4114, 0.3472], ["Sc", 0.2858, 0.804, 0.5774], ["O", 0.0206, 0.4631, 0.3276], ["N", 0.0462, 0.9497, 0.8665], ["O", 0.9325, 0.7003, 0.7186], ["Sc", 0.4152, 0.6218, 0.5899], ["N", 0.334, 0.2056, 0.6501], ["Sc", 0.8764, 0.1367, 0.6165], ["O", 0.6045, 0.2625, 0.3924], ["Mg", 0.4116, 0.1344, 0.3438], ["Sc", 0.5576, 0.898, 0.6764], ["O", 0.2379, 0.0284, 0.2878], ["O", 0.3907, 0.232, 0.4837], ["O", 0.035, 0.0769, 0.2397], ["Sc", 0.1548, 0.1321, 0.8148], ["Sc", 0.2844, 0.1642, 0.5641], ["O", 0.3814, 0.4126, 0.5619], ["O", 0.3751, 0.9168, 0.6679], ["Mg", 0.2172, 0.1807, 0.4361], ["O", 0.1502, 0.4554, 0.8543], ["Sc", 0.2487, 0.8638, 0.3258], ["N", 0.9263, 0.6301, 0.4505], ["O", 0.2422, 0.4567, 0.651], ["Sc", 0.882, 0.4336, 0.4037], ["N", 0.3546, 0.2567, 0.8472], ["Sc", 0.6779, 0.5994, 0.85], ["O", 0.8381, 0.3205, 0.7897], ["Sc", 0.8932, 0.2284, 0.4886], ["Sc", 0.8214, 0.6884, 0.3838], ["Mg", 0.266, 0.0426, 0.7089], ["N", 0.383, 0.7501, 0.7655], ["Sc", 0.4897, 0.3339, 0.769], ["O", 0.8422, 0.4114, 0.6733], ["Mg", 0.5023, 0.2471, 0.8924], ["O", 0.8111, 0.5125, 0.3421], ["O", 0.1509, 0.0119, 0.5008], ["Sc", 0.5177, 0.4122, 0.6263], ["O", 0.0686, 0.4657, 0.4453], ["O", 0.276, 0.7053, 0.3677], ["Mg", 0.8656, 0.9445, 0.8659], ["O", 0.6598, 0.9243, 0.4002], ["Mg", 0.8953, 0.5135, 0.7464], ["N", 0.6736, 0.9191, 0.8805], ["Sc", 0.3707, 0.5514, 0.7278], ["N", 0.7864, 0.8091, 0.7897], ["Sc", 0.7984, 0.6542, 0.5109], ["Sc", 0.0215, 0.5535, 0.516], ["Sc", 0.7415, 0.1222, 0.8431], ["O", 0.8706, 0.557, 0.5642], ["O", 0.4203, 0.3116, 0.3205], ["O", 0.4705, 0.681, 0.294], ["O", 0.9071, 0.8207, 0.577], ["O", 0.0295, 0.7898, 0.3508], ["O", 0.0764, 0.2183, 0.4863], ["N", 0.7882, 0.028, 0.5327], ["O", 0.3056, 0.4127, 0.4189], ["O", 0.5631, 0.0812, 0.4777], ["O", 0.8237, 0.8654, 0.3252], ["O", 0.0813, 0.155, 0.5972], ["N", 0.2322, 0.343, 0.7659], ["O", 0.7139, 0.606, 0.6412], ["O", 0.9468, 0.1304, 0.8187], ["Mg", 0.6025, 0.0289, 0.5537], ["O", 0.0943, 0.5374, 0.7415], ["Sc", 0.0809, 0.8392, 0.4407], ["O", 0.4891, 0.8376, 0.5833], ["Mg", 0.4827, 0.8055, 0.3588], ["Sc", 0.4499, 0.0006, 0.7851], ["Sc", 0.2248, 0.7557, 0.7144], ["Sc", 0.706, 0.6343, 0.7276], ["Sc", 0.865, 0.0065, 0.7397], ["N", 0.2477, 0.5839, 0.542], ["O", 0.5606, 0.1248, 0.8557], ["N", 0.1669, 0.7141, 0.2579], ["Mg", 0.0497, 0.4618, 0.6556], ["N", 0.9639, 0.3399, 0.575], ["Sc", 0.1735, 0.2424, 0.6816], ["Mg", 0.4088, 0.4887, 0.3413], ["Sc", 0.0145, 0.8161, 0.7938], ["Mg", 0.786, 0.3606, 0.5921], ["N", 0.5132, 0.1733, 0.7309], ["N", 0.216, 0.7884, 0.4907], ["Sc", 0.0991, 0.3353, 0.3811], ["Sc", 0.0422, 0.3389, 0.7823], ["O", 0.587, 0.3047, 0.5787], ["O", 0.6081, 0.6746, 0.54], ["O", 0.2208, 0.4014, 0.3042], ["Sc", 0.3512, 0.0075, 0.4792], ["Sc", 0.6626, 0.8402, 0.4781], ["N", 0.0889, 0.1402, 0.3645], ["Sc", 0.9695, 0.9974, 0.526], ["O", 0.4729, 0.6852, 0.4447], ["N", 0.6625, 0.012, 0.7587], ["N", 0.9889, 0.6328, 0.8431], ["O", 0.2698, 0.0034, 0.402], ["Sc", 0.2112, 0.2071, 0.2925], ["O", 0.4751, 0.9875, 0.3382], ["O", 0.6679, 0.1189, 0.6327], ["Sc", 0.8808, 0.0162, 0.3866], ["H", 0.9638, 0.3847, 0.3025], ["H", 0.1903, 0.7702, 0.2208], ["H", 0.9577, 0.0943, 0.2433], ["H", 0.8696, 0.698, 0.2105], ["H", 0.6189, 0.9139, 0.9165], ["H", 0.1141, 0.9478, 0.8957], ["H", 0.9608, 0.3305, 0.8987], ["H", 0.0118, 0.6816, 0.8827]]}, "definitions": "The barrier for holes is the channel's valence edge less the insulator's, and that for electrons is the insulator's conduction edge less the channel's. By our own rule, the glass's valence edge passes over one filled level for every 20 anions, which in oxides usually puts it 0.2 to 0.7 eV under the highest, and with nitrogen can put it further. Its conduction edge passes over up to as many empty levels that are spread over fewer than ten atoms.", "run_times": ["r²SCAN and HSE06 on the channel in our DFT code, 2 runs (3 to 12 atoms): 22 to 28 s each on 16 vCPUs (AMD EPYC, Intel Xeon).", "melt, quench and vibrations of the glass with PET-MAD, 6 runs (115 atoms): 1,819 to 2,523 s each on 4 vCPUs (AMD EPYC).", "r²SCAN relaxation of the glass in our DFT code, 6 runs (115 atoms): 99 to 1,086 s each on 16 vCPUs (AMD EPYC, Intel Xeon).", "levels of the glass in our DFT code, once with HSE06 and twice with dielectric-dependent PBE0, 6 runs (115 atoms): 257 to 547 s each on 16 vCPUs (AMD EPYC).", "melt and quench of the film with PET-MAD, 16 runs (142 atoms): 1,561 to 2,789 s each on 4 vCPUs (AMD EPYC).", "relaxation of the sheet on the film with PET-MAD and D3, 16 runs (178 atoms): 333 to 704 s each on 4 vCPUs (AMD EPYC).", "r²SCAN+rVV10 relaxation of the stack in our DFT code, 16 runs (178 atoms): 73 to 138 s each on 16 vCPUs (AMD EPYC, Intel Xeon)."]}